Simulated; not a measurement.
{"formula": "Ba2HfF8", "space_group": "Cm", "property": "effective masses", "method": {"name": "r²SCAN without spin–orbit coupling or phonons, as the bare bands' conductivity masses, averaged over each edge's carriers at 300 K", "program": "The DFT code and BoltzTraP2 26.3.1"}, "notes": ["A carrier's mass is the harmonic mean over directions.", "The distance to the next band is the least at one k-point, among the states within 0.1 eV of the edge.", "Values are capped at 50 mₑ. A heavier mass is only rough, and the interpolation's noise can make it far too light.", "The remaining notes are on the crystal's structure and ground state.", "The gap of a halide in r²SCAN is typically 25 to 35% too narrow, by our tests."], "caution": "Some of these results are doubtful; see the notes after them.", "values": {"electron_mass_mₑ": 3.3, "electron_masses_by_direction_mₑ": {"at 13° from c": 1.8, "along b": 5.0, "at 13° from the normal to the bc plane": 7.2}, "electron_density_of_states_mass_mₑ": 3.4, "effective_density_of_conduction_states_at_300_K_per_cm3": 1.6e+20, "conduction_bottom_at": "Γ", "distance_to_the_next_conduction_band_eV": 0.41, "hole_mass_mₑ": 18, "hole_masses_by_direction_mₑ": {"at 8° from a": 8.9, "at 8° from the normal to the ab plane": 29, "along b": "over 50"}, "hole_density_of_states_mass_mₑ": 20, "effective_density_of_valence_states_at_300_K_per_cm3": 2.3e+21, "valence_top_at": "Γ", "distance_to_the_next_valence_band_eV": 0.0}, "structure": {"cell": {"a": 6.472, "b": 15.354, "c": 4.185, "beta": 125.24}, "sites": [["Ba", "4b", 0, 0.1666, 0], ["Hf", "2a", 0.4895, 0, 0.0736], ["F", "2a", 0.1767, 0, 0.0805], ["F", "2a", 0.6103, 0, 0.6642], ["F", "4b", 0.0032, 0.271, 0.4946], ["F", "4b", 0.2701, 0.4101, 0.305], ["F", "4b", 0.2982, 0.1046, 0.748]], "relaxed_in": "r²SCAN", "starting_structure": "a calculated one from the Alexandria database"}, "ground_state": {"method": "r²SCAN", "program": "dft", "energy_above_hull_meV_per_atom": 59, "magnetic_order": "none"}, "notes_on_the_results": {"notes": ["Holes, whose edge lies at Γ: 8.93 mₑ at 8° from a, 29.2 at 8° from the normal to the ab plane and 54 along b, with a harmonic mean of 18.2. Their density-of-states mass, with all bands and valleys, is 20.5 mₑ. At the edge's own wavevector, the next band lies 0.17 eV lower. Among the states within 0.1 eV of the edge, that vertical distance falls to zero.", "The remaining notes are on the crystal's structure and ground state.", "The crystal lies 59 meV per atom above another structure of this formula, one built by analogy with a form of Ba₂ZrF₈, in space group Pnma."], "on_the_method": {"known_error": "We have no test on bands as narrow as its electrons' and holes', whose masses depend strongly on the functional, and whose real carriers often hop as small polarons."}}, "run_times": {"this_property": ["r²SCAN single point with band energies, 2 runs (11 atoms, 60 k-points): 19 s (bands at 31 k-points) and 23 s (bands at 104 k-points) on 4 vCPUs (AMD EPYC).", "r²SCAN single point with band energies, 3 runs (11 atoms, 60 k-points): from 17 s (bands at 320 k-points) to 24 s (bands at 296 k-points) on 16 vCPUs (AMD EPYC), summing to 61 s.", "BoltzTraP2, band interpolation and Boltzmann transport (11 atoms, 9 bands, 399 irreducible k-points): 9 s on 4 vCPUs (AMD EPYC).", "Together these used 20 vCPU-minutes."]}}